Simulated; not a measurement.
{"formula": "SrBiSbO6", "space_group": "P-31c", "property": "quasiparticle band gap", "method": {"name": "G₀W₀ from r²SCAN, without phonons or spin–orbit coupling, but for the values that name the coupling", "program": "dft", "known_error": "In our tests on nine simple compounds of Tl, Pb or Bi, G₀W₀ from r²SCAN was 0.3 eV too wide on average with spin–orbit coupling."}, "notes": ["For the gap with spin–orbit coupling, each band edge is moved as the coupling moves it in r²SCAN.", "Excitons absorb light below this gap: by some tens of meV in a covalent semiconductor, by up to several tenths of an eV in an oxide, and by 1 to 4 eV where molecular ions or separate groups, such as NO₂⁻ or VO₄³⁻, hold them.", "The DFT code gives the quasiparticle levels, and our own scripts extrapolate them in plane waves and k-points and interpolate them onto a denser mesh of k-points."], "values": {"band_gap_eV": 3.92, "gap_type": "indirect", "valence_top_at": "H", "conduction_bottom_at": "Γ", "least_direct_gap_eV": 4.07, "least_direct_gap_at": "Γ", "numerical_error_eV": 0.06, "quasiparticle_weight_at_valence_top": 0.74, "quasiparticle_weight_at_conduction_bottom": 0.8, "gap_between_the_same_states_in_r²SCAN_eV": 2.3, "gap_between_the_same_states_with_bare_exchange_eV": 10.9, "band_gap_with_spin_orbit_eV": 3.95, "least_direct_gap_with_spin_orbit_eV": 4.09}, "structure": {"cell": {"a": 5.435, "c": 10.744}, "sites": [["Sr", "2b", 0, 0, 0], ["Bi", "2c", "1/3", "2/3", 0.25], ["Sb", "2d", "2/3", "1/3", 0.25], ["O", "12i", 0.0151, 0.3814, 0.6445]], "relaxed_in": "r²SCAN", "starting_structure": "a calculated one from the Alexandria database"}, "ground_state": {"method": "r²SCAN", "program": "dft", "energy_above_hull_meV_per_atom": 14, "band_gap_eV": 2.3, "band_gap_with_spin_orbit_eV": 2.33, "magnetic_order": "none"}, "notes_on_the_results": {"notes": ["On 18 k-points, with the screening and the empty bands cut off at 100 eV, G₀W₀'s gap is an unconverged 3.77 eV. Extrapolating the mesh, from 12 and 18 points, changes that by +0.01 eV. Extrapolating the basis, by runs with harder PAW files and cutoffs of up to 260 eV on a coarser mesh, and by a remainder that is fitted to higher cutoffs in small cells, changes it by +0.14 eV. The numerical error is about ±0.06 eV, mostly from the basis."]}, "run_times": {"this_property": ["G₀W₀@r²SCAN quasiparticle energies with their ground state, 5 runs (18 atoms): from 24 s (4 k-points, 700 bands, 100 eV screening cutoff) to 87 s (18 k-points, 700 bands, 100 eV screening cutoff) on 4 vCPUs (Intel Xeon), summing to 5.0 min.", "G₀W₀@r²SCAN quasiparticle energies with their ground state (18 atoms, 4 k-points, 2,707 bands, 260 eV screening cutoff): 69 s on 16 vCPUs (Intel Xeon).", "r²SCAN single point with band energies, 2 runs (18 atoms, 48 k-points): 18 s (bands at 1 k-point) and 20 s (bands at 6 k-points) on 4 vCPUs (Intel Xeon).", "r²SCAN+SOC single point with band energies (18 atoms, 48 k-points, with a search for the band edges over many further k-points): 9 s on 16 vCPUs (AMD EPYC).", "Together these used 43 vCPU-minutes."]}}